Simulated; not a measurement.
{"material": "amorphous SiO₂/largely crystalline HfO₂ with an oxide layer of 50% Li and 50% P", "family": "dipole layers between amorphous silica and largely crystalline hafnia", "design": {"dopant": "Li", "codopant": "P", "share": 50}, "added_cations_1e14_per_cm2": {"Li": 3.63, "P": 3.63}, "method": "Learned potentials made this structure. NEP89 quenched the two films, and PET-MAD relaxed them, and then, with every mass set to 25 u, melted the middle of the stack at 5000 K, held it at 3200 K for 4.5 ps, cooled it to 1400 K in 9 ps and then to 100 K, and relaxed it. r²SCAN at 500 eV (PAW, Γ point, dipole correction) then relaxed it for up to 12 steps, towards 0.12 eV/Å. Atoms tagged 0 stayed where the potentials put them, and those tagged 2 moved as one body. The undoped stacks' and crystalline oxides' values were calculated beforehand in the DFT code, with the same PAW files. A threshold shift is the vacuum step of a blank, which is the same stack with a layer of HfO₂, less this stack's. In trials with P alone, no chain of bonds joined the silica to the hafnia in 3 of 16 cells. The shift of such a cell is that of two separate faces with the oxide between them, and not of a bonded gate stack.", "check_against_measurements": "This method missed its check: for six elements, differences between mean shifts were 0.32 V off, where 0.25 was allowed and predicting no change gives 0.44. That supports a large change's direction, and not its size. The other quantities are unchecked. No measured shift was compared for Li. No measured shift was compared for P.", "limits": "There is no silicon channel, gate metal or fixed charge, and the layer was put at the interface by hand. The potentials have no explicit long-range electrostatics. PET-MAD's energies favour large dipoles more than r²SCAN's do, so it probably exaggerates differences between layers. The slab's free faces can set its gap. The melt's height is fixed by an assumed volume for each oxide, which the added thickness mostly repeats.", "note": "This is one small glass. Its step scatters from glass to glass by 0.6 to 1.2 V, depending on the layer, so only the mean of many is a prediction. A state's shares are as the DFT code divides it among the atoms, and another division would give other shares.", "zero_of_the_shifts": "The blank only adds HfO₂ to HfO₂, which should shift nothing, yet its vacuum step lies 0.26 ± 0.05 V from that of the stack with no layer, for an unknown cause. So the zero of these shifts is unsure by about that much, and those from the blank were mostly more negative than the measured ones.", "threshold_shift_of_all_cells_V": {"mean": -0.717, "standard_error": 0.1, "cells": 127, "mean_from_the_stack_with_no_layer": -0.445}, "r2SCAN": {"vacuum_step_hafnia_less_silica_eV": -0.036, "slab_gap_eV": 4.363, "highest_filled_state_shares": {"Si": 0.0, "O": 0.95, "Hf": 0.04, "P": 0.01, "Li": 0.01}, "lowest_empty_state_shares": {"Si": 0.24, "O": 0.67, "Hf": 0.05, "P": 0.01, "Li": 0.03}, "threshold_shift_V": -1.504, "largest_force_left_eV_per_angstrom": 0.112, "dopants": {"Li": {"effective_coordination_number": 2.65, "oxygen_bond_angstrom": 1.967, "share_of_its_oxygens_on_Si": 0.18, "share_of_its_oxygens_on_Hf": 0.55}, "P": {"effective_coordination_number": 3.84, "oxygen_bond_angstrom": 1.538, "share_of_its_oxygens_on_Si": 0.31, "share_of_its_oxygens_on_Hf": 0.44}}, "Si_O_Si_bridges": 45, "oxygens_on_one_Si": 6, "O_O_bonds": 0}, "structure_from_the_learned_potentials": {"cell_angstrom": [10.5, 10.5, 29.0], "elements": "Si O Si O O O O Si Si Si O Si Si O O O O O Si O O O Si Si O O Si O O Si Si O Si O O O O O Si O O Si O O O O O Si Si O O O O Si Si O O O O O O Si Si O O O O Si O Si O O O Hf Hf O Hf Hf O Hf Hf O O O O O O O O O Hf Hf Hf O O O O O O O Hf Hf Hf Hf O O O O Hf O O O Hf O O Hf O O O O O Hf O O O O O Hf O O O O Hf O Hf Hf Hf Hf O O O O O Hf O O O P P P O O O Li O P O Li O O Li Li O O", "tags": "11111001000011011001110101010110000100111000010100101100000111001011101122211121121121111122211112121112121211111212221211212212111211111211122111111111111111111111", "positions_angstrom": [[6.731, 5.485, 9.63], [8.957, 9.492, 12.444], [1.362, 4.165, 10.492], [3.058, 1.748, 11.957], [3.335, 7.638, 15.004], [4.228, 0.771, 5.951], [3.615, 0.023, 8.306], [0.736, 6.886, 9.925], [8.544, 1.323, 6.067], [1.654, 8.799, 6.571], [7.317, 7.693, 6.048], [6.32, 3.353, 6.103], [8.007, 5.232, 12.445], [7.224, 1.016, 9.524], [10.498, 6.438, 8.492], [7.619, 5.9, 10.985], [0.499, 5.514, 10.784], [3.289, 8.769, 6.402], [4.272, 9.977, 6.921], [4.786, 8.007, 11.048], [0.698, 0.214, 12.035], [6.374, 9.278, 12.873], [1.027, 1.058, 5.782], [6.394, 2.418, 9.163], [3.034, 5.487, 7.968], [4.961, 2.297, 9.948], [7.544, 6.204, 6.691], [0.192, 8.21, 10.734], [8.376, 9.32, 7.931], [4.583, 1.646, 11.394], [6.895, 2.641, 13.186], [3.107, 3.1, 7.077], [0.102, 6.146, 6.913], [7.594, 2.522, 5.518], [7.888, 10.376, 5.651], [1.338, 4.949, 13.78], [9.104, 5.886, 6.384], [1.35, 9.315, 8.113], [1.58, 1.427, 11.409], [9.584, 10.418, 10.01], [2.419, 7.058, 9.801], [2.081, 4.222, 7.612], [1.308, 1.248, 7.388], [0.946, 4.78, 6.605], [2.177, 1.953, 5.004], [0.863, 2.885, 11.352], [8.712, 1.345, 7.712], [4.96, 9.166, 12.068], [7.343, 9.203, 6.651], [6.665, 4.953, 6.111], [3.892, 1.049, 17.187], [1.139, 9.95, 5.524], [5.465, 2.429, 12.492], [3.49, 5.753, 9.547], [8.544, 0.18, 8.835], [5.803, 9.532, 7.043], [6.145, 2.661, 7.582], [0.892, 7.412, 6.263], [7.179, 6.339, 8.27], [9.404, 5.589, 13.241], [1.262, 3.717, 8.926], [10.146, 9.648, 11.343], [2.012, 0.276, 8.499], [4.918, 3.121, 5.266], [2.94, 4.625, 10.602], [10.025, 1.533, 5.422], [1.818, 0.839, 9.928], [7.694, 10.064, 13.316], [7.036, 3.877, 9.565], [3.613, 2.255, 5.777], [5.102, 5.741, 9.676], [4.892, 0.087, 11.259], [2.058, 9.589, 22.147], [9.064, 7.917, 23.277], [0.325, 5.481, 21.669], [9.083, 6.777, 17.854], [9.075, 2.567, 21.038], [7.626, 5.038, 17.854], [9.073, 4.491, 22.174], [3.911, 8.909, 16.604], [5.538, 7.762, 19.472], [7.315, 6.672, 23.405], [5.59, 1.715, 19.087], [7.234, 0.971, 20.862], [5.562, 1.525, 22.851], [2.149, 1.636, 19.132], [7.295, 8.798, 19.909], [3.857, 3.52, 16.611], [1.864, 4.234, 17.866], [7.41, 3.156, 17.119], [3.805, 0.19, 22.684], [7.306, 0.189, 22.696], [5.561, 7.926, 23.27], [2.095, 6.799, 17.674], [3.818, 3.557, 20.639], [9.9, 3.645, 14.907], [9.101, 9.713, 18.407], [3.816, 9.112, 23.987], [2.565, 9.444, 18.095], [9.065, 1.521, 22.867], [0.121, 0.452, 18.849], [3.856, 0.199, 19.111], [7.356, 0.122, 18.928], [3.825, 5.484, 21.667], [3.767, 6.097, 19.678], [2.064, 1.525, 22.849], [7.203, 6.169, 19.633], [2.053, 7.018, 21.47], [3.75, 5.358, 17.72], [3.852, 1.084, 20.921], [8.978, 1.586, 19.176], [3.839, 8.758, 20.132], [2.062, 2.612, 21.106], [5.575, 4.498, 22.164], [9.469, 4.238, 18.007], [0.304, 0.187, 22.694], [5.555, 7.018, 21.465], [3.814, 6.67, 23.408], [0.485, 1.414, 17.098], [0.31, 9.107, 23.996], [0.473, 8.926, 19.695], [5.567, 2.57, 17.264], [7.304, 9.11, 23.996], [5.553, 4.48, 18.179], [2.074, 4.495, 22.166], [0.315, 6.666, 23.414], [7.339, 3.567, 20.602], [7.33, 5.482, 21.667], [0.322, 3.56, 20.651], [6.51, 3.483, 14.578], [7.874, 3.614, 12.345], [5.563, 9.59, 22.135], [2.24, 2.326, 17.247], [0.383, 6.281, 19.69], [0.291, 5.637, 17.659], [9.132, 7.88, 19.487], [5.588, 2.606, 21.082], [2.06, 7.921, 23.276], [7.16, 5.568, 15.906], [5.5, 9.609, 15.543], [0.34, 1.037, 20.863], [9.067, 7.014, 21.469], [9.058, 9.585, 22.15], [2.123, 7.778, 19.484], [4.813, 5.356, 14.978], [3.632, 9.251, 13.076], [7.953, 9.689, 14.892], [6.929, 9.685, 16.115], [2.63, 8.787, 14.185], [10.461, 4.932, 14.381], [2.608, 9.888, 15.265], [5.412, 9.633, 18.421], [7.589, 1.19, 13.324], [3.6, 8.623, 9.889], [7.29, 8.576, 17.022], [6.261, 5.076, 14.783], [4.724, 7.227, 17.562], [10.366, 7.718, 14.634], [7.023, 0.59, 16.833], [10.449, 6.011, 15.55], [3.038, 5.735, 14.224], [9.298, 2.766, 16.66], [1.304, 8.365, 13.64], [6.773, 5.716, 13.441]]}, "structure_after_r2SCAN": {"cell_angstrom": [10.5, 10.5, 29.0], "elements": "Si O Si O O O O Si Si Si O Si Si O O O O O Si O O O Si Si O O Si O O Si Si O Si O O O O O Si O O Si O O O O O Si Si O O O O Si Si O O O O O O Si Si O O O O Si O Si O O O Hf Hf O Hf Hf O Hf Hf O O O O O O O O O Hf Hf Hf O O O O O O O Hf Hf Hf Hf O O O O Hf O O O Hf O O Hf O O O O O Hf O O O O O Hf O O O O Hf O Hf Hf Hf Hf O O O O O Hf O O O P P P O O O Li O P O Li O O Li Li O O", "tags": "11111001000011011001110101010110000100111000010100101100000111001011101122211121121121111122211112121112121211111212221211212212111211111211122111111111111111111111", "positions_angstrom": [[6.73, 5.432, 9.6], [8.944, 9.35, 12.225], [1.355, 4.159, 10.504], [3.046, 1.762, 11.942], [3.292, 7.191, 14.67], [4.228, 0.771, 5.951], [3.615, 0.023, 8.306], [0.773, 6.872, 9.899], [8.544, 1.323, 6.067], [1.654, 8.799, 6.571], [7.317, 7.693, 6.048], [6.32, 3.353, 6.103], [7.935, 5.023, 12.386], [7.217, 0.986, 9.523], [10.498, 6.438, 8.492], [7.567, 5.803, 10.989], [0.501, 5.518, 10.765], [3.289, 8.769, 6.402], [4.272, 9.977, 6.921], [4.963, 7.915, 10.676], [0.7, 0.181, 12.014], [6.326, 9.34, 12.569], [1.027, 1.058, 5.782], [6.397, 2.396, 9.159], [3.034, 5.487, 7.968], [4.964, 2.259, 9.939], [7.544, 6.204, 6.691], [0.248, 8.223, 10.628], [8.376, 9.32, 7.931], [4.521, 1.477, 11.302], [6.938, 2.357, 13.102], [3.107, 3.1, 7.077], [0.102, 6.146, 6.913], [7.594, 2.522, 5.518], [7.888, 10.376, 5.651], [1.326, 4.636, 13.404], [9.104, 5.886, 6.384], [1.35, 9.315, 8.113], [1.561, 1.42, 11.403], [9.651, 10.461, 9.946], [2.449, 7.049, 9.787], [2.081, 4.222, 7.612], [1.308, 1.248, 7.388], [0.946, 4.78, 6.605], [2.177, 1.953, 5.004], [0.82, 2.855, 11.304], [8.712, 1.345, 7.712], [4.944, 9.011, 11.786], [7.343, 9.203, 6.651], [6.665, 4.953, 6.111], [4.081, 0.35, 16.908], [1.139, 9.95, 5.524], [5.552, 1.943, 12.428], [3.502, 5.733, 9.548], [8.544, 0.18, 8.835], [5.803, 9.532, 7.043], [6.145, 2.661, 7.582], [0.892, 7.412, 6.263], [7.179, 6.339, 8.27], [9.356, 5.356, 13.13], [1.276, 3.719, 8.928], [10.192, 9.626, 11.251], [2.012, 0.276, 8.499], [4.918, 3.121, 5.266], [2.933, 4.62, 10.613], [10.025, 1.533, 5.422], [1.827, 0.842, 9.923], [7.716, 9.877, 13.139], [7.085, 3.833, 9.525], [3.613, 2.255, 5.777], [5.105, 5.58, 9.616], [4.559, -0.093, 11.007], [2.253, 8.948, 21.854], [9.259, 7.277, 22.984], [0.52, 4.84, 21.376], [9.246, 6.13, 17.63], [9.277, 1.923, 20.742], [7.837, 4.385, 17.661], [9.268, 3.85, 21.882], [3.977, 8.356, 16.341], [5.697, 7.139, 19.188], [7.509, 6.032, 23.112], [5.764, 1.105, 18.816], [7.433, 0.339, 20.57], [5.757, 0.884, 22.558], [2.356, 1.05, 18.838], [7.486, 8.161, 19.624], [4.067, 2.828, 16.283], [2.072, 3.632, 17.455], [7.601, 2.55, 16.805], [4.0, -0.451, 22.391], [7.501, -0.452, 22.403], [5.756, 7.285, 22.978], [2.28, 6.201, 17.357], [4.015, 2.935, 20.352], [9.949, 3.242, 14.536], [9.292, 9.087, 18.127], [4.011, 8.471, 23.694], [2.685, 8.856, 17.858], [9.259, 0.88, 22.574], [0.323, -0.191, 18.56], [4.046, -0.419, 18.86], [7.544, -0.517, 18.654], [4.02, 4.843, 21.374], [3.964, 5.484, 19.361], [2.258, 0.884, 22.556], [7.362, 5.527, 19.372], [2.248, 6.378, 21.178], [3.96, 4.748, 17.334], [4.038, 0.479, 20.648], [9.183, 0.954, 18.876], [4.009, 8.152, 19.86], [2.261, 1.983, 20.826], [5.77, 3.857, 21.871], [9.695, 3.598, 17.713], [0.498, -0.454, 22.401], [5.75, 6.377, 21.172], [4.009, 6.03, 23.115], [0.678, 0.783, 16.803], [0.505, 8.466, 23.703], [0.656, 8.283, 19.436], [5.766, 1.934, 16.982], [7.499, 8.47, 23.703], [5.72, 3.857, 17.871], [2.268, 3.854, 21.873], [0.51, 6.026, 23.121], [7.542, 2.939, 20.274], [7.524, 4.841, 21.374], [0.518, 2.926, 20.36], [6.447, 3.173, 14.458], [7.793, 3.407, 12.227], [5.758, 8.95, 21.842], [2.44, 1.673, 16.942], [0.609, 5.636, 19.398], [0.489, 5.029, 17.394], [9.32, 7.269, 19.226], [5.781, 1.979, 20.797], [2.255, 7.28, 22.983], [7.273, 5.138, 15.813], [5.599, 8.968, 15.281], [0.542, 0.399, 20.566], [9.262, 6.374, 21.176], [9.253, 8.944, 21.857], [2.318, 7.135, 19.2], [4.833, 5.024, 15.095], [3.634, 8.815, 12.779], [7.992, 9.201, 14.593], [7.02, 9.104, 15.848], [2.637, 8.403, 13.913], [10.5, 4.563, 14.117], [2.712, 9.472, 15.008], [5.613, 9.031, 18.196], [7.746, 0.99, 13.357], [3.639, 8.664, 9.692], [7.476, 8.006, 16.714], [6.272, 4.738, 14.761], [4.851, 6.704, 17.286], [10.391, 7.248, 14.321], [7.103, 0.005, 16.564], [10.589, 5.56, 15.326], [3.018, 5.376, 14.006], [9.478, 2.146, 16.418], [1.281, 8.075, 13.38], [6.68, 5.434, 13.411]]}, "run_times": ["melt and quench of 2 cells with the learned potential PET-MAD, 64 runs (164 atoms): 2,331 to 5,961 s each on 4 vCPUs (AMD EPYC, Intel Xeon).", "r²SCAN relaxation, 128 runs (164 atoms): 110 to 1,378 s each on 16 vCPUs (AMD EPYC, Intel Xeon).", "HSE06 single point, 4 runs (164 atoms): 411 to 694 s each on 16 vCPUs (AMD EPYC, Intel Xeon)."]}